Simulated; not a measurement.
{"formula": "V3NiP2", "space_group": "Pm", "property": "orbital make-up of the electronic states", "method": {"name": "r²SCAN, with Löwdin's projections of the states", "program": "our DFT code", "known_error": "In our tests on 61 crystals, our DFT code and VASP agreed within 0.05 eV on a centre and 1 point on a share nine times in ten, but another choice of orbitals often changes a share by 10 to 60% of itself, and typically moves a centre by 0.1 eV, or by 0.3 for an early metal's d and 0.7 for a metal's p."}, "notes": ["Our DFT code projects the states on free atoms' orbitals, made orthogonal by Löwdin's method, and our own script averages over energy, so counts and shares are approximate.", "A shell's centre is the mean energy of the middle 80% of its filled states, over all its element's atoms, and its marks are the means around their 10% and 90% points. Its count includes its share of the bonds, so a formally empty shell has one too.", "Energies are from the Fermi level, and states are counted down to −12 eV, or −17 for V 3d and P 3p. A shell may have gaps between its marks, so its centre is a mean and needn't be a level. Weight in a distant band can pull a mark far out, and the centre too.", "Densities of states are of both spins, and are converged to about 5%, except beside narrow peaks and in dips. Those at the Fermi level are averaged over about 0.1 eV, so beside a steep edge they take in its tail.", "The rest of the states lies in shells that aren't named, such as most elements' outer s, or in no orbital, as between the atoms. Most metals' empty p shells aren't projected on, so their neighbours' counts and shares take in part of that weight."], "caution": "The crystal's structure or ground state is in some doubt; see the notes after the results.", "structure": {"cell": {"a": 6.127, "b": 3.312, "c": 10.676, "beta": 90.11}, "sites": [["V", "1a", 0, 0, 0], ["V", "1a", -0.0034, 0, 0.4235], ["V", "1a", 0.0839, 0, 0.7144], ["V", "1a", 0.484, 0, 0.5086], ["V", "1a", 0.505, 0, 0.926], ["V", "1a", 0.5846, 0, 0.2193], ["V", "1b", 0.3166, 0.5, 0.3438], ["V", "1b", 0.3203, 0.5, 0.0885], ["V", "1b", 0.8171, 0.5, 0.837], ["Ni", "1b", 0.4308, 0.5, 0.7185], ["Ni", "1b", 0.8233, 0.5, 0.5875], ["Ni", "1b", 0.931, 0.5, 0.2173], ["P", "1a", 0.1689, 0, 0.2157], ["P", "1a", 0.6771, 0, 0.7027], ["P", "1b", 0.1934, 0.5, 0.5554], ["P", "1b", 0.2021, 0.5, 0.877], ["P", "1b", 0.7027, 0.5, 0.0544], ["P", "1b", 0.6996, 0.5, 0.3861]], "relaxed_in": "r²SCAN", "starting_structure": "a calculated one from the Materials Project"}, "values": {"filled_shells": {"V 3d": {"electrons_per_atom": 4.1, "centre_eV": -2.38, "lower_mark_eV": -5.9, "upper_mark_eV": -0.4}, "Ni 3d": {"electrons_per_atom": 8.8, "centre_eV": -2.89, "lower_mark_eV": -5.2, "upper_mark_eV": -1.2}, "P 3p": {"electrons_per_atom": 3.8, "centre_eV": -5.48, "lower_mark_eV": -7.3, "upper_mark_eV": -2.9}}, "states_at_the_fermi_level_per_eV_per_atom": 0.64, "mean_states_per_eV_per_atom_in_ranges_from_the_fermi_level": {"−1.5 to 0 eV": 0.65, "−0.3 to 0 eV": 0.65, "0 to 0.3 eV": 0.62, "0 to 1.5 eV": 1.07}, "shares_at_the_fermi_level_percent": {"V 3d": 79, "Ni 3d": 11, "P 3p": 4, "the rest": 5}, "states_at_the_fermi_level_per_eV_per_atom_of_its_element": {"V 3d": 1.02, "Ni 3d": 0.44, "P 3p": 0.083}}, "ground_state": {"method": "r²SCAN", "program": "our DFT code", "energy_above_hull_meV_per_atom": 17, "magnetic_order": "antiferromagnetic"}, "notes_on_the_results": {"notes": ["Within 1.5 eV of the Fermi level the density of states, per eV and atom and averaged over about 0.1 eV, is highest (1.53) at +1.45 eV. Within 1.5 eV of the Fermi level it is lowest (0.45) at −0.80 eV.", "The remaining notes are on the crystal's structure and ground state.", "Learned potentials relaxed some other structures of this formula and put them higher, and DFT didn't calculate them, so one may still be lower.", "DFT often gives a metal weak moments that the real one lacks, so this one's may not be real."]}, "run_times": {"this_property": ["Our DFT code, r²SCAN single point with density of states (36 atoms, 144 k-points, 726-point k-mesh for the density of states, spin-polarised): 19 min on 16 vCPUs (AMD EPYC)."]}}